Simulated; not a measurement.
{"formula": "Li4GeIrO6", "space_group": "C2", "property": "Mössbauer parameters", "of": {"nucleus": "193Ir"}, "method": {"name": "r²SCAN", "program": "dft", "known_error": "These runs use the DFT code's usual PAW data, as the ground state did."}, "notes": ["The hyperfine field rests on the calculated magnetic order, leaves out its orbital and dipolar parts, which can be as large, and isn't given as a value. It has hardly been tested at this nucleus, and may be several times off.", "Spin–orbit coupling is left out, which can move the gradients at and beside Ir. In our tests it moved some heavy elements' by next to nothing, and Bi's in Bi₂Se₃ by over half.", "The gradients are those of the magnetic state, whose order, uneven filling of the orbitals or slight distortion can give a site a gradient or an asymmetry that the structure's symmetry forbids.", "The gradient at Ir depends on how its open d shell is filled, which spin–orbit coupling, left out here, can change. In our tests on four salts of Fe with nearly degenerate d orbitals, the splittings were mostly 1.6 to 3 times too large.", "The remaining notes are on the crystal's structure and ground state.", "The magnetic orders were compared without spin–orbit coupling, which is strong on Ir, and can change which is lowest.", "r²SCAN can choose the wrong magnetic order, or give one to a crystal that really has none."], "caution": "The crystal's structure or ground state is in some doubt; see the notes after the results.", "values": {"sites": {"Ir": {"isomer_shift_mm_per_s": -0.95, "quadrupole_splitting_mm_per_s": -4.73, "Vzz_1e21_V_per_m2": -30.3, "asymmetry": 0.26, "Vzz_axis": "at 86° to its shortest bond (to O)", "contact_hyperfine_field_T": null}}}, "structure": {"cell": {"a": 5.124, "b": 8.726, "c": 5.053, "beta": 110.35}, "sites": [["Li", "2a", 0, 0, 0], ["Li", "2a", 0, 0.3208, 0], ["Li", "2a", 0, 0.6697, 0], ["Li", "2b", 0, 0.168, 0.5], ["Ge", "2b", 0, 0.4962, 0.5], ["Ir", "2b", 0, 0.8342, 0.5], ["O", "4c", 0.2241, 0.657, 0.7272], ["O", "4c", 0.2348, 0.4892, 0.2756], ["O", "4c", 0.2397, 0.3451, 0.7297]], "relaxed_in": "r²SCAN", "starting_structure": "a calculated one from the Open Quantum Materials Database"}, "ground_state": {"method": "r²SCAN", "program": "dft", "energy_above_hull_meV_per_atom": 17, "magnetic_order": "antiferromagnetic"}, "notes_on_the_results": {"notes": ["The parameters are for atoms at rest. Velocities are for the γ ray of 73 keV. The splitting has the sign of eQVzz, for the ground level's tabulated quadrupole moment Q of +751 mb (Stone, IAEA, INDC(NDS)-0833, 2021).", "At Ir the calculation gives a contact hyperfine field of size 35.7 T.", "By Löwdin's projections in the DFT code, Ir's d orbitals hold 7.08 electrons, and dxy + dx²−y² − (dxz + dyz)/2 − dz² is −0.57, with z along the axis of Vzz. These counts move charge from anions to cations, so they compare only between sites with like neighbours, and to about 0.03 electron. A positive imbalance makes Vzz more positive, but uneven p orbitals, which aren't counted, often outweigh it.", "The isomer shift is against Ir metal, from the density at the nucleus by a straight line that is fitted to the measured shifts of 7 sites. So few sites make the known error itself unsure, and five of them are complex ions, which we calculated in salts of our own choice.", "The remaining notes are on the crystal's structure and ground state.", "Without a U, the gap in r²SCAN of a compound with moments on an open d shell can be several times too narrow.", "We don't give the band gap with spin–orbit coupling, which is in doubt."]}, "run_times": {"this_property": ["r²SCAN single point with electric field gradients (24 atoms, 432 k-points, spin-polarised): 68 s on 16 vCPUs (Intel Xeon).", "r²SCAN single point (24 atoms, 432 k-points, spin-polarised): 89 s on 16 vCPUs (Intel Xeon).", "Together these used 42 vCPU-minutes."]}}